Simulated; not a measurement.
{"material": "amorphous Zr₄₇Si₂₉Y₂₄ oxide", "nominal_atomic_percent": {"O": 65.28, "Si": 10.07, "Y": 8.33, "Zr": 16.32}, "how_its_cells_were_made": "The learned potential PET-MAD-S 1.6 cooled 6 melts of about 98 atoms (starting temperature 4100 to 4400 K) at 90 to 97 K/ps, with its pressure corrected to DFT's, to 45% of their starting temperature, and then to 300 K in a few ps. VASP, in r²SCAN+rVV10 without spin, then relaxed each glass's atoms and volume at 0 K. Springs kept the hot anions from pairing. So fast a quench leaves more disorder than a real glass has, and the composition may really crystallise or unmix.", "cell": "Number 4 of 6. One cell's values scatter about the glass's.", "atoms_in_the_cell": {"O": 64, "Si": 10, "Y": 8, "Zr": 16}, "structure": {"method": "A learned potential's quench, last relaxed in r²SCAN+rVV10 by our DFT code.", "cubic_cell_side_angstrom": 10.834, "positions_angstrom": {"O": [[3.79, 3.47, 5.35], [10.28, 4.87, 2.88], [0.11, 9.68, 0.04], [2.96, 5.9, 4.98], [4.03, 6.64, 2.77], [6.65, 2.42, 4.21], [6.47, 8.26, 3.45], [0.92, 2.39, 7.16], [6.45, 4.56, 6.05], [1.65, 7.48, 3.27], [0.89, 3.5, 4.67], [0.25, 0.46, 2.54], [5.36, 3.05, 0.48], [9.18, 4.1, 6.07], [6.69, 8.27, 8.56], [7.07, 0.19, 9.01], [4.33, 9.68, 9.74], [9.67, 8.71, 6.37], [4.25, 2.55, 2.88], [0.63, 2.84, 1.95], [2.84, 4.58, 0.19], [8.02, 6.22, 2.81], [2.96, 5.71, 8.21], [6.2, 5.8, 0.22], [5.79, 10.67, 4.15], [4.68, 9.58, 6.89], [9.14, 5.66, 10.39], [5.5, 8.63, 1.11], [9.85, 10.49, 8.63], [5.72, 5.85, 8.39], [2.24, 8.13, 7.62], [8.42, 1.77, 6.65], [1.1, 6.96, 9.79], [9.76, 0.26, 5.22], [8.1, 0.25, 2.78], [0.12, 7.35, 1.4], [2.77, 2.77, 8.94], [2.85, 8.91, 1.15], [7.93, 5.55, 7.81], [9.35, 0.91, 0.1], [5.91, 2.8, 8.76], [1.03, 9.55, 5.09], [5.17, 6.95, 6.3], [8.48, 3.32, 9.23], [5.83, 1.46, 6.44], [2.62, 0.38, 7.75], [9.19, 2.44, 3.94], [7.49, 7.08, 5.95], [3.72, 8.51, 4.7], [9.21, 7.73, 8.62], [2.14, 4.74, 2.67], [0.07, 3.76, 10.26], [5.6, 0.71, 1.32], [8.67, 3.28, 0.93], [3.92, 7.21, 10.44], [0.89, 1.18, 9.66], [5.86, 4.94, 3.14], [0.57, 5.97, 7.36], [3.15, 0.5, 5.04], [8.19, 7.97, 0.3], [7.33, 9.92, 6.11], [3.12, 1.58, 0.75], [9.88, 8.89, 3.63], [10.2, 6.44, 4.96]], "Si": [[0.76, 3.99, 3.1], [10.44, 0.14, 10.02], [6.48, 6.03, 6.82], [3.05, 7.22, 4.01], [1.78, 1.63, 8.32], [4.55, 1.98, 1.36], [10.25, 9.54, 5.1], [4.14, 8.74, 0.2], [1.67, 6.74, 8.29], [9.34, 4.05, 10.46]], "Y": [[4.42, 7.78, 8.29], [1.03, 9.42, 2.27], [4.59, 4.47, 9.72], [7.85, 4.29, 4.06], [2.14, 4.43, 6.48], [7.2, 1.92, 10.47], [5.0, 0.51, 8.3], [2.24, 6.56, 1.03]], "Zr": [[9.65, 1.57, 2.11], [7.39, 3.31, 7.42], [4.69, 1.69, 4.83], [10.2, 2.42, 5.74], [7.65, 0.83, 4.91], [3.98, 4.54, 3.63], [9.49, 6.61, 6.74], [6.46, 10.03, 2.37], [2.7, 9.8, 6.16], [6.2, 6.65, 2.05], [1.75, 2.97, 0.15], [5.92, 8.62, 5.38], [7.4, 6.66, 9.64], [10.08, 7.81, 10.47], [9.88, 6.87, 3.11], [8.15, 9.59, 7.96]]}}, "density": {"method": "The volume that VASP's r²SCAN+rVV10 gave after the learned potential's quench.", "known_error": "It was 4% from the measured density (root mean square) in 45 oxide glasses and dense films.", "g_per_cm3": 4.54}, "thermal_conductivity": {"method": "Calculated by the harmonic theory of Allen and Feldman, in r²SCAN+rVV10 without spin, by our plane-wave PAW DFT code. That relaxed the cell's atoms again at its volume, to 0.003 eV/Å, and found its force constants by perturbation theory, at 500 eV and Γ. They were interpolated to 4×4×4 wavevectors, with the long-ranged forces of the Born charges. A mode's diffusivity sums its couplings to the others by the heat flux, and we gave that sum's delta function a Gaussian's standard deviation of 1.2 meV, which is four spacings of the lower half of the modes. The modes have Bose–Einstein statistics, and the structure is frozen at every temperature. Anharmonicity, the long free paths of sound waves, any electrons' heat and a film's interfaces are left out.", "known_error": "It usually reads low, and it failed its check on films. For about 55 bulk oxide glasses at room temperature, it gave a median 0.8 of the measured value, and 0.65 to 1.1 for eight in ten. About a quarter of those were measured as diffusivities, which we multiplied by our own heat capacities. For 19 oxide and nitride films the median was 0.8 too, but that range was 0.5 to 1.6, and it predicted the changes between one laboratory's films no better than assuming none. In–Zn and In–Ga–Zn oxides read 0.45 to 0.75, and no oxide of Hf or Zr could be checked. Other temperatures are nearly unchecked, and the cold values can be much lower still, as Si₃N₄'s was at 100 K.", "at_300_k_w_per_m_k": 0.817, "along_x_y_and_z_at_300_k_w_per_m_k": [0.826, 0.822, 0.802], "by_temperature_w_per_m_k": {"100 K": 0.42, "150 K": 0.576, "200 K": 0.685, "250 K": 0.761, "300 K": 0.817, "400 K": 0.888, "500 K": 0.93, "600 K": 0.956}}, "dielectric_response": {"method": "Perturbation theory in r²SCAN+rVV10 by our DFT code, on a shifted 2×2×2 mesh, with the ions' part from the harmonic modes at Γ. One soft mode can dominate that part in a cell.", "known_error": "These weren't themselves checked against measurements. In 356 oxide cells both constants were a median 2% above those of a method in VASP, whose static constant erred by about 25% against measured oxides. That one was 1.6 to 1.8 times too high for five of nine films with much La or Zr, and only 0.4 to 0.6 of the four highest measured constants, those of Nb₂O₅, SrTa₂O₆, LaLuO₃ and a bismuth borate.", "electronic_dielectric_constant": 3.72, "static_dielectric_constant": 14.8, "mean_born_charges_e": {"O": -2.25, "Si": 3.52, "Y": 3.86, "Zr": 4.88}}, "run_times": ["r²SCAN+rVV10 relaxation, perturbation theory with a field and Allen–Feldman sums in our DFT code (98 atoms): 494 s on 16 vCPUs (AMD EPYC)."]}